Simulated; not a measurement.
{"formula": "Sr2Ag3Sn", "space_group": "Pmc2_1", "property": "orbital make-up of the electronic states", "method": {"name": "r²SCAN, with Löwdin's projections of the states", "program": "our DFT code", "known_error": "In our tests on 61 crystals, our DFT code and VASP agreed within 0.05 eV on a centre and 1 point on a share nine times in ten, but another choice of orbitals often changes a share by 10 to 60% of itself, and typically moves a centre by 0.1 eV, or by 0.3 for an early metal's d and 0.7 for a metal's p."}, "notes": ["Our DFT code projects the states on free atoms' orbitals, made orthogonal by Löwdin's method, and our own script averages over energy, so counts and shares are approximate.", "A shell's centre is the mean energy of the middle 80% of its filled states, over all its element's atoms, and its marks are the means around their 10% and 90% points. Its count includes its share of the bonds, so a formally empty shell has one too.", "Energies are from the Fermi level, and states are counted down to −12 eV, or −17 for Sn 5s and Sn 5p. A shell may have gaps between its marks, so its centre is a mean and needn't be a level. Weight in a distant band can pull a mark far out, and the centre too.", "Densities of states are of both spins, and are converged to about 5%, except beside narrow peaks and in dips. Those at the Fermi level are averaged over about 0.1 eV, so beside a steep edge they take in its tail.", "The rest of the states lies in shells that aren't named, such as most elements' outer s, or in no orbital, as between the atoms. Most metals' empty p shells aren't projected on, so their neighbours' counts and shares take in part of that weight.", "The empty d shell of Sr is projected on for the shares, and not for the counts.", "The d shell of Sr is wide enough to take in part of the neighbours' states, so its weight at the Fermi level can be too high.", "These states are calculated without spin–orbit coupling, which would split Sn 5p."], "values": {"filled_shells": {"Ag 4d": {"electrons_per_atom": 9.9, "centre_eV": -4.88, "lower_mark_eV": -5.5, "upper_mark_eV": -4.1}, "Sn 5s": {"electrons_per_atom": 1.7, "centre_eV": -7.28, "lower_mark_eV": -8.2, "upper_mark_eV": -2.8}, "Sn 5p": {"electrons_per_atom": 3.8, "centre_eV": -1.9, "lower_mark_eV": -4.8, "upper_mark_eV": -0.4}}, "states_at_the_fermi_level_per_eV_per_atom": 0.63, "mean_states_per_eV_per_atom_in_ranges_from_the_fermi_level": {"−1.5 to 0 eV": 0.43, "−0.3 to 0 eV": 0.5, "0 to 0.3 eV": 0.48, "0 to 1.5 eV": 0.44}, "shares_at_the_fermi_level_percent": {"Sr 4d": 38, "Sn 5p": 25, "Ag 4d": 4, "Sn 5s": 1, "the rest": 33}, "states_at_the_fermi_level_per_eV_per_atom_of_its_element": {"Sr 4d": 0.71, "Ag 4d": 0.044, "Sn 5s": 0.055, "Sn 5p": 0.93}}, "structure": {"cell": {"a": 4.876, "b": 8.302, "c": 7.883}, "sites": [["Sr", "2a", 0, 0.0503, 0], ["Sr", "2b", 0.5, 0.4588, 0.0071], ["Ag", "2a", 0, 0.3339, 0.7011], ["Ag", "2a", 0, 0.3362, 0.3039], ["Ag", "2b", 0.5, 0.1606, 0.3178], ["Sn", "2b", 0.5, 0.1694, 0.6948]], "relaxed_in": "r²SCAN", "starting_structure": "a calculated one, made by putting other elements into a structure from the Materials Project or the Crystallography Open Database and relaxing it with the learned potential PET-OMat"}, "ground_state": {"method": "r²SCAN", "program": "our DFT code", "energy_above_hull_meV_per_atom": 34, "magnetic_order": "none"}, "notes_on_the_results": {"notes": ["Within 1.5 eV of the Fermi level the density of states, per eV and atom and averaged over about 0.1 eV, is highest (0.64) at −0.05 eV. Within 1.5 eV of the Fermi level it is lowest (0.15) at −0.35 eV."]}, "run_times": {"this_property": ["Our DFT code, r²SCAN single point with density of states, 2 runs (12 atoms, 175 k-points, 1,008-point k-mesh for the density of states): 90 to 92 s each on 16 vCPUs (AMD EPYC).", "Of these, the runs added for the analysis of the shells (methods run: r²SCAN) used 24 vCPU-minutes.", "Of these, the runs added for the analysis of the Fermi level (methods run: r²SCAN) used 25 vCPU-minutes.", "A calculation may also rest on runs that weren't added for it."]}}